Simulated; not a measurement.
{"formula": "BaUS3", "space_group": "Pnma", "property": "electric field gradients and quadrupole couplings", "method": {"name": "r²SCAN+rVV10", "program": "dft", "known_error": "In our tests on 74 crystals, none a known magnet or with a U, 83 quadrupole couplings lay typically 10% from the measured ones, but small ones can be far off, and in four salts with nearly degenerate d orbitals Fe's Mössbauer splittings were mostly 1.6 to 3 times too large."}, "notes": ["The gradients are for atoms at rest. Vzz is the tensor's principal value of largest size. A coupling is the size of eQVzz/h, for the isotope's tabulated quadrupole moment Q (Stone, IAEA, INDC(NDS)-0833, 2021). A site's number counts its element's sites in the structure's order.", "Spin–orbit coupling is left out, which can move the gradients at and beside U. In our tests it moved some heavy elements' by next to nothing, and Bi's in Bi₂Se₃ by over half.", "The gradients are those of the magnetic state, whose order, uneven filling of the orbitals or slight distortion can give a site a gradient or an asymmetry that the structure's symmetry forbids. Where it makes a site's atoms differ, the largest is given. An NQR line leaves out the hyperfine field of that order, which would split it.", "The remaining notes are on the crystal's structure and ground state.", "A partly filled 5f shell has several states in r²SCAN, and a calculation can end in one that is up to 0.1 eV per atom above the lowest, with another gap and another ranking of the magnetic orders.", "The ground state's moments on uranium are the spins alone, without the orbital moments that spin–orbit coupling brings. The real moments on uranium, and their order, may be quite different, or they may vanish.", "r²SCAN puts the filled 5f levels of uranium too high and the empty ones too low, so the real gap may be much wider than r²SCAN's.", "r²SCAN+rVV10 can choose the wrong magnetic order, or give one to a crystal that really has none."], "caution": "Some of these results are doubtful; see the notes after them.", "structure": {"cell": {"a": 7.532, "b": 10.373, "c": 7.186}, "sites": [["Ba", "4c", 0.0651, 0.25, 0.482], ["U", "4a", 0, 0, 0], ["S", "4c", 0.4758, 0.25, 0.5897], ["S", "8d", 0.2003, 0.5467, 0.6991]], "relaxed_in": "r²SCAN+rVV10", "starting_structure": "a measured one from the Crystallography Open Database"}, "values": {"sites": {"Ba": {"Vzz_1e21_V_per_m2": -4.45, "asymmetry": 0.24, "isotope": "137Ba", "quadrupole_coupling_size_MHz": 25.4, "highest_NQR_line_MHz": 12.8}, "U": {"Vzz_1e21_V_per_m2": null}, "S1": {"Vzz_1e21_V_per_m2": 0.83, "asymmetry": 0.83, "Vzz_axis": "at 80° to its shortest bond (to U)", "isotope": "33S", "quadrupole_coupling_size_MHz": 1.4, "highest_NQR_line_MHz": 0.777}, "S2": {"Vzz_1e21_V_per_m2": 1.78, "asymmetry": 0.34, "Vzz_axis": "at 79° to its shortest bond (to U)", "isotope": "33S", "quadrupole_coupling_size_MHz": 2.98, "highest_NQR_line_MHz": 1.52}}}, "ground_state": {"method": "r²SCAN+rVV10", "program": "dft", "energy_above_hull_meV_per_atom": null, "magnetic_order": "ferromagnetic", "kind_of_order_is_decided_in_this_method": null}, "notes_on_the_results": {"notes": ["In 10²¹ V/m², Vzz comes out as +4.53 (asymmetry 0.69) at U. That isn't given as a value, since the f shell may be partly filled, and this calculation can't be relied on for which of its orbitals are filled.", "By Löwdin's projections, S1's p orbital along the axis of Vzz holds 1.56 electrons, and the two across it 1.54 each on average; S2's p orbital along the axis of Vzz holds 1.56 electrons, and the two across it 1.54 each on average. These counts move charge from anions to cations, so they compare only between sites with like neighbours, and to about 0.03 electron. In our tests an imbalance of under 0.2 electron followed the gradient poorly.", "Where the asymmetry is near 1, Vzz's sign and axis say little.", "The remaining notes are on the crystal's structure and ground state.", "The f electrons can settle in several states here, and a plain start needn't reach the lowest. So after a first relaxation and search of the magnetic orders, the DFT code searched for it, on coarse settings and with no symmetry imposed. The r²SCAN+rVV10 structure and order were then found again, starting from that search's orbitals. A lower state may still exist, as in a larger cell. The crystal isn't compared with competing phases, since their orbitals weren't searched in that way. The ground state wasn't run with spin–orbit coupling."]}, "run_times": {"this_property": ["r²SCAN+rVV10 single point with electric field gradients (20 atoms, 128 k-points, spin-polarised): 6.2 min on 4 vCPUs (Intel Xeon).", "r²SCAN+rVV10 single point (20 atoms, 128 k-points, spin-polarised): 17 min on 4 vCPUs (Intel Xeon).", "Together these used 94 vCPU-minutes."]}}